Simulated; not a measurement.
{"formula": "Tl2Cu2HfS4", "space_group": "C2/m", "property": "band gap", "method": {"name": "HSE06, without phonons or spin–orbit coupling, but for the values that name the coupling", "program": "dft", "known_error": "In our tests on nine compounds of Cu with an early transition metal, HSE06 was usually too wide, by 0.3 eV on average, and in two such oxides of Ag it was within 0.25."}, "notes": ["The change that spin–orbit coupling makes to the gap is from HSE06 made self-consistent with it.", "Coordinates of k are in the reciprocal axes of the conventional cell."], "values": {"band_gap_eV": 1.19, "gap_type": "indirect", "valence_top_at": "Γ", "conduction_bottom_at": "zone-boundary point k = (0.5, 0.5, 0)", "least_direct_gap_eV": 1.25, "least_direct_gap_at": "Γ", "band_gap_with_spin_orbit_eV": 1.07, "least_direct_gap_with_spin_orbit_eV": 1.24}, "structure": {"cell": {"a": 13.848, "b": 3.763, "c": 7.702, "beta": 108.88}, "sites": [["Tl", "4i", 0.141, 0, 0.5722], ["Cu", "4i", 0.3189, 0, 0.0158], ["Hf", "2a", 0, 0, 0], ["S", "4i", 0.1935, 0, 0.1718], ["S", "4i", 0.4824, 0, 0.2172]], "relaxed_in": "r²SCAN", "starting_structure": "a calculated one, made by putting other elements into a structure from the Materials Project or the Crystallography Open Database and relaxing it with the learned potential PET-OMat"}, "ground_state": {"method": "r²SCAN", "program": "dft", "energy_above_hull_meV_per_atom": 5, "band_gap_eV": 0.59, "band_gap_with_spin_orbit_eV": 0.5, "magnetic_order": "none"}, "notes_on_the_results": {"notes": ["The coupling changes the ground state's gap by at most a third, and on average narrows its direct gaps by under a third of the least one, so the bands are taken not to be inverted by it."]}, "run_times": {"this_property": ["HSE06 single point with band energies, 2 runs (9 atoms): 13 s (60 k-points, bands at 3 k-points) and 26 s (96 k-points, bands at 4 k-points) on 16 vCPUs (AMD EPYC).", "HSE06+SOC single point (9 atoms, 60 k-points): 1.9 min on 16 vCPUs (AMD EPYC).", "Together these used 40 vCPU-minutes."]}}